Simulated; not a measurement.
{"formula": "RbF", "space_group": "Pm-3m", "property": "orbital make-up of the electronic states", "method": {"name": "r²SCAN, with Löwdin's projections of the states", "program": "our DFT code", "known_error": "In our tests on 61 crystals, our DFT code and VASP agreed within 0.05 eV on a centre and 1 point on a share nine times in ten, but another choice of orbitals often changes a share by 10 to 60% of itself, and typically moves a centre by 0.1 eV, or by 0.3 for an early metal's d and 0.7 for a metal's p."}, "notes": ["Our DFT code projects the states on free atoms' orbitals, made orthogonal by Löwdin's method, and our own script averages over energy, so counts and shares are approximate.", "A shell's centre is the mean energy of the middle 80% of its filled states, over all its element's atoms, and its marks are the means around their 10% and 90% points. Its count includes its share of the bonds, so a formally empty shell has one too.", "What a shell has below the lowest energy that is counted, as in the 2s bands of N, O and F, is left out, so its count can be short.", "Energies are from the valence-band top, and states are counted down to −12 eV, or −17 for Rb 4p. A shell may have gaps between its marks, so its centre is a mean and needn't be a level. Weight in a distant band can pull a mark far out, and the centre too.", "The shares of the highest filled and the lowest empty state are means over any states that are degenerate with them. Those within 0.3 eV can differ, since a flatter band nearby can outweigh that state.", "These states are calculated without spin–orbit coupling, which would split Rb 4p.", "The remaining notes are on the crystal's structure and ground state.", "A real form can lie above another if it is made at high pressure or temperature. DFT can also misrank two forms, as r²SCAN puts rutile above anatase, and hcp Co above bcc.", "The gap of a halide in r²SCAN is typically 25 to 35% too narrow, by our tests."], "caution": "Some of these results are doubtful; see the notes after them.", "values": {"filled_shells": {"Rb 4p": {"electrons_per_atom": 6.0, "centre_eV": -7.81, "lower_mark_eV": -8.5, "upper_mark_eV": -7.1}, "F 2p": {"electrons_per_atom": 5.9, "centre_eV": -0.38, "lower_mark_eV": -0.7, "upper_mark_eV": -0.1}}, "shares_within_0.3_eV_of_the_valence_band_top_percent": {"F 2p": 98, "the rest": 2}, "shares_within_0.3_eV_of_the_conduction_band_bottom_percent": {"F 2p": 1, "the rest": 99}, "shares_of_the_highest_filled_state_percent": {"F 2p": 98, "the rest": 2}, "shares_of_the_lowest_empty_state_percent": {"the rest": 100}}, "structure": {"cell": {"a": 3.376}, "sites": [["Rb", "1a", 0, 0, 0], ["F", "1b", 0.5, 0.5, 0.5]], "relaxed_in": "r²SCAN", "starting_structure": "a calculated one from the Materials Project"}, "ground_state": {"method": "r²SCAN", "program": "our DFT code", "energy_above_hull_meV_per_atom": 52, "magnetic_order": "none"}, "notes_on_the_results": {"notes": ["The highest energy at which Rb 4p holds most of the states is −6.94 eV, and the next band begins 5.90 eV above that.", "The rest of the states lies in shells that aren't named, such as most elements' outer s, or in no orbital, as between the atoms. At the conduction-band bottom it is so large that the named shells are a poor description. Most metals' empty p shells aren't projected on, so their neighbours' counts and shares take in part of that weight.", "The remaining notes are on the crystal's structure and ground state.", "The crystal lies 52 meV per atom above another structure of this formula, a measured one (COD 9008708) in space group Fm-3m."]}, "run_times": {"this_property": ["Our DFT code, r²SCAN single point with density of states (2 atoms, 8×8×8 k-mesh, 16×16×16 k-mesh for the density of states): 3 s on 4 vCPUs (AMD EPYC)."]}}